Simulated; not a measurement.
{"material": "amorphous Si₀.₆Zr₀.₄O₂ on Si", "family": "amorphous insulators on silicon, germanium and other cubic channels", "design": {"channel": "Si", "host": "Si", "guest": "Zr", "share": 0.4, "nitrogen": 0}, "what": "one periodic stack of amorphous Si₀.₆Zr₀.₄O₂ and Si(001), with two interfaces", "formula": "Zr16O96Si112", "method": "A stack is periodic, with two abrupt interfaces on Si(001), and has no native oxide, interlayer, hydrogen or fixed charge. The insulator has just enough extra anions to take the electrons of the faces' cut bonds. The insulator was melted and quenched between the faces by the learned potential PET-MAD, with every mass set to 25 u, under restraints that keep the channel whole, its back bonds free of anions, the anions apart and the film unpolarised. Then r²SCAN relaxed it for up to about eight steps at one k-point, with the channel's inner planes held, and lined up the two sides by the potentials at their atoms. The insulator's edges are medians over 6 cells of the glass alone, which PET-MAD quenched and r²SCAN relaxed. They are from PBE0 with 1/ε∞ of exact exchange, in one snapshot of PET-MAD's zero-point and 300 K vibrations. The channel's edges are HSE06's at r²SCAN's lattice, with the valence edge raised as spin–orbit coupling raises r²SCAN's. The code is our DFT code, but for the channel's lattice and spin–orbit shift and the glass's ε∞, which are VASP's.", "check_against_measurements": {"summary": "This method failed its check, against internal photoemission from one group on 12 channels and photoemission from seven groups on silicon. Between channels, a change in the insulator's conduction edge over the channel's valence edge was 0.68 eV off (root mean square), where 0.5 was allowed and predicting no change gives 0.70. A change of insulator was 0.69 eV off for electrons, against 0.64, and 0.87 for holes, against 0.92. Without silica, both were about twice as far off as predicting no change. Against internal photoemission, the conduction edges of insulators other than silica lay 0.5 eV too low on silicon, on average, and 0.5 eV too high on germanium. Barriers for holes were 0.7 eV too high on average, and Al₂O₃'s and HfO₂'s on silicon 0.9 to 2.3 eV too high. Nine of the alloy channels weren't compared, SiGe among them. The channel's gap, which the barrier for electrons subtracts, is unchecked, as are the density, the permittivity and the bonds.", "properties": {}}, "caveats": ["The potential feels no long-range field, and it sets where the ions near the interface end up, and so the interface's dipole. Melting eight pairs again in r²SCAN moved their mean barriers by up to 0.7 eV, and the standard errors leave that out.", "A stack has a gap if r²SCAN gives it over 0.3 eV at its one k-point. The others are averaged in, and the mean is unsound if they are the majority.", "By our own rule, a cell is partly crystallised if its cations' strongest Bragg peak is over half a perfect crystal's. Glassy ones have 0.15 to 0.4 of it, and some lie between.", "The hybrid's gaps of these glasses can miss those of real films by about 2 eV either way. Silica's is 9.9 eV against a measured 8.9 (Afanas'ev and Stesmans, 2000)."], "against_photoemission": "This very pair wasn't compared. In the check's Si₀.₆Hf₀.₄O₂ on Si, the insulator's conduction edge over the channel's valence edge is 0.28 eV above one group's measured value, and the barrier for holes is 1.22 eV above one group's measured value. In the check's SiO₂ on Si, the insulator's conduction edge over the channel's valence edge is 0.11 eV below the median of 3 series of measurements (whose values span 0.2 eV), and the barrier for holes is 1.13 eV above the median of 5 series of measurements (whose values span 0.5 eV). This design may miss by another amount.", "this_stack": {"electron_barrier_ev": 1.89, "hole_barrier_ev": 4.739, "r2scan_gap_at_one_k_point_ev": 0.863}, "mean_of_all_stacks": {"electron_barrier_ev": 2.07, "hole_barrier_ev": 4.562, "percent_with_a_gap": 100.0}, "partly_crystallised": false, "strongest_bragg_peak_of_the_cations": 0.205, "mean_atom_of_the_channel_faces": {"bonds_to_insulator_anions": 2.0, "bonds_to_insulator_cations": 0.0, "bonds_along_the_face": 0.0, "share_with_under_four_bonds": 0.0}, "largest_force_left_ev_angstrom": 0.119, "quench_ps": 13.8, "structure_from_learned_potential": {"lattice_angstrom": [[10.88, 0.0, 0.0], [0.0, 10.88, 0.0], [0.0, 0.0, 31.788]], "sites_fractional": [["Si", 0.0246, 0.0328, 0.4278], ["Si", 0.2356, 0.2339, 0.421], ["Si", 0.0028, 0.4698, 0.4306], ["Si", 0.2761, 0.789, 0.4317], ["Si", 0.4876, 0.9865, 0.4236], ["Si", 0.7866, 0.2741, 0.4285], ["Si", 0.5136, 0.5274, 0.4307], ["Si", 0.7279, 0.7289, 0.4334], ["Si", 0.1252, 0.3729, 0.3799], ["Si", 0.3793, 0.1248, 0.3817], ["Si", 0.1255, 0.8794, 0.3878], ["Si", 0.3732, 0.6334, 0.3873], ["Si", 0.627, 0.3783, 0.3901], ["Si", 0.8795, 0.1296, 0.3839], ["Si", 0.6314, 0.8712, 0.3858], ["Si", 0.8839, 0.6239, 0.3927], ["Si", 1.0, 0.2494, 0.3394], ["Si", 0.2491, 0.9992, 0.3417], ["Si", 0.0002, 0.7497, 0.3457], ["Si", 0.253, 0.5055, 0.3426], ["Si", 0.5064, 0.2553, 0.3433], ["Si", 0.752, 0.0007, 0.3432], ["Si", 0.501, 0.7512, 0.3425], ["Si", 0.7536, 0.5037, 0.3457], ["Si", 0.125, 0.125, 0.2995], ["Si", 0.375, 0.375, 0.2995], ["Si", 0.125, 0.625, 0.2995], ["Si", 0.375, 0.875, 0.2995], ["Si", 0.625, 0.125, 0.2995], ["Si", 0.875, 0.375, 0.2995], ["Si", 0.625, 0.625, 0.2995], ["Si", 0.875, 0.875, 0.2995], ["Si", 0.0, 0.0, 0.2567], ["Si", 0.25, 0.25, 0.2567], ["Si", 0.0, 0.5, 0.2567], ["Si", 0.25, 0.75, 0.2567], ["Si", 0.5, 0.0, 0.2567], ["Si", 0.75, 0.25, 0.2567], ["Si", 0.5, 0.5, 0.2567], ["Si", 0.75, 0.75, 0.2567], ["Si", 0.125, 0.375, 0.2139], ["Si", 0.375, 0.125, 0.2139], ["Si", 0.125, 0.875, 0.2139], ["Si", 0.375, 0.625, 0.2139], ["Si", 0.625, 0.375, 0.2139], ["Si", 0.875, 0.125, 0.2139], ["Si", 0.625, 0.875, 0.2139], ["Si", 0.875, 0.625, 0.2139], ["Si", 0.0, 0.25, 0.1711], ["Si", 0.25, 0.0, 0.1711], ["Si", 0.0, 0.75, 0.1711], ["Si", 0.25, 0.5, 0.1711], ["Si", 0.5, 0.25, 0.1711], ["Si", 0.75, 0.0, 0.1711], ["Si", 0.5, 0.75, 0.1711], ["Si", 0.75, 0.5, 0.1711], ["Si", 0.125, 0.125, 0.1283], ["Si", 0.375, 0.375, 0.1283], ["Si", 0.125, 0.625, 0.1283], ["Si", 0.375, 0.875, 0.1283], ["Si", 0.625, 0.125, 0.1283], ["Si", 0.875, 0.375, 0.1283], ["Si", 0.625, 0.625, 0.1283], ["Si", 0.875, 0.875, 0.1283], ["Si", 0.0037, 0.995, 0.0838], ["Si", 0.2516, 0.248, 0.0843], ["Si", 0.0029, 0.4941, 0.0863], ["Si", 0.2533, 0.7505, 0.0841], ["Si", 0.4977, 0.9977, 0.0855], ["Si", 0.7513, 0.253, 0.0858], ["Si", 0.5023, 0.4963, 0.0851], ["Si", 0.7526, 0.7515, 0.0869], ["Si", 0.1228, 0.3696, 0.0413], ["Si", 0.3751, 0.1194, 0.0409], ["Si", 0.1308, 0.8707, 0.0381], ["Si", 0.3812, 0.6231, 0.0423], ["Si", 0.629, 0.3746, 0.0409], ["Si", 0.8784, 0.1297, 0.0443], ["Si", 0.625, 0.8719, 0.0443], ["Si", 0.8822, 0.6271, 0.0469], ["Si", 0.0222, 0.2197, 0.9971], ["Si", 0.2382, 0.0138, 0.9939], ["Si", 0.0216, 0.7182, 0.9995], ["Si", 0.2324, 0.517, 0.0028], ["Si", 0.5173, 0.2294, 0.0001], ["Si", 0.7259, 0.028, 0.0075], ["Si", 0.5345, 0.7201, 0.0008], ["Si", 0.7484, 0.5213, 0.0037], ["O", 0.1275, 0.1144, 0.992], ["O", 0.9836, 0.2474, 0.9487], ["O", 0.7782, 0.1657, 0.6665], ["O", 0.0431, 0.6552, 0.8532], ["O", 0.1679, 0.0646, 0.5258], ["O", 0.9737, 0.2097, 0.5264], ["O", 0.715, 0.3086, 0.7335], ["Si", 0.9662, 0.8483, 0.5705], ["O", 0.3448, 0.8999, 0.7423], ["O", 0.0685, 0.068, 0.6767], ["O", 0.2364, 0.2601, 0.916], ["Zr", 0.4895, 0.8365, 0.7953], ["Si", 0.7185, 0.8431, 0.5259], ["O", 0.9019, 0.1718, 0.8616], ["O", 0.7385, 0.0653, 0.7351], ["O", 0.7465, 0.1937, 0.4694], ["Si", 0.9546, 0.0344, 0.856], ["O", 0.8144, 0.3003, 0.5798], ["O", 0.5695, 0.6416, 0.8955], ["Zr", 0.1265, 0.1571, 0.7273], ["O", 0.2263, 0.7596, 0.4789], ["Si", 0.8141, 0.8506, 0.8022], ["Si", 0.9598, 0.2872, 0.5704], ["O", 0.569, 0.808, 0.7392], ["O", 0.9514, 0.7472, 0.956], ["O", 0.0116, 0.7145, 0.6952], ["Zr", 0.0238, 0.5056, 0.8257], ["O", 0.6253, 0.6229, 0.4406], ["Si", 0.4589, 0.354, 0.8486], ["Zr", 0.2903, 0.4171, 0.6918], ["O", 0.8316, 0.6657, 0.6452], ["O", 0.19, 0.2566, 0.6685], ["O", 0.1313, 0.007, 0.7653], ["O", 0.025, 0.4175, 0.568], ["O", 0.9191, 0.9545, 0.8145], ["O", 0.7021, 0.8637, 0.6562], ["Si", 0.3463, 0.351, 0.9307], ["Zr", 0.6752, 0.5841, 0.8499], ["Si", 0.7988, 0.1971, 0.7154], ["Zr", 0.6498, 0.0364, 0.6553], ["Si", 0.2043, 0.7613, 0.5296], ["O", 0.8243, 0.798, 0.7554], ["O", 0.5084, 0.2747, 0.5984], ["O", 0.5079, 0.2219, 0.8643], ["O", 0.9775, 0.0076, 0.4761], ["Si", 0.1255, 0.1486, 0.6382], ["O", 0.1001, 0.0567, 0.8685], ["Si", 0.2251, 0.3745, 0.7977], ["Zr", 0.2714, 0.4583, 0.4935], ["O", 0.6787, 0.9296, 0.8047], ["Si", 0.5358, 0.7802, 0.9091], ["O", 0.5638, 0.6881, 0.8132], ["O", 0.2941, 0.4653, 0.6345], ["O", 0.3148, 0.1379, 0.7288], ["O", 0.6549, 0.548, 0.5791], ["O", 0.0583, 0.7769, 0.5394], ["Si", 0.0204, 0.071, 0.5204], ["Zr", 0.6815, 0.704, 0.6057], ["Si", 0.9788, 0.6997, 0.6455], ["O", 0.3904, 0.0847, 0.5553], ["O", 0.6225, 0.1253, 0.9896], ["O", 0.9923, 0.5533, 0.7563], ["O", 0.826, 0.7962, 0.5611], ["O", 0.7425, 0.3813, 0.8975], ["O", 0.3868, 0.8871, 0.4408], ["Zr", 0.6618, 0.3761, 0.5972], ["O", 0.7944, 0.9697, 0.9665], ["Si", 0.7534, 0.9677, 0.9183], ["O", 0.0241, 0.2096, 0.6083], ["O", 0.1298, 0.6179, 0.988], ["O", 0.5833, 0.4266, 0.8348], ["Zr", 0.8317, 0.4395, 0.75], ["O", 0.7022, 0.1732, 0.806], ["Si", 0.0933, 0.6469, 0.7314], ["O", 0.2799, 0.9816, 0.9458], ["O", 0.7519, 0.78, 0.4811], ["Zr", 0.709, 0.7502, 0.7078], ["Zr", 0.9478, 0.7511, 0.8935], ["Si", 0.2148, 0.8869, 0.7715], ["O", 0.4684, 0.4591, 0.7049], ["O", 0.4978, 0.0329, 0.6885], ["O", 0.8089, 0.7473, 0.8384], ["O", 0.2898, 0.8788, 0.8167], ["O", 0.2887, 0.3021, 0.4614], ["O", 0.4436, 0.5014, 0.4743], ["Zr", 0.0689, 0.25, 0.892], ["Zr", 0.691, 0.2328, 0.8648], ["O", 0.2, 0.563, 0.7121], ["O", 0.2437, 0.6232, 0.5431], ["O", 0.9898, 0.8308, 0.62], ["O", 0.5887, 0.6455, 0.663], ["O", 0.4556, 0.2808, 0.9565], ["O", 0.1178, 0.3216, 0.831], ["Si", 0.6549, 0.1051, 0.4948], ["O", 0.0688, 0.6064, 0.6233], ["O", 0.363, 0.3371, 0.8102], ["O", 0.4395, 0.8507, 0.8782], ["O", 0.8407, 0.4686, 0.9665], ["O", 0.9621, 0.9912, 0.5588], ["O", 0.1007, 0.5017, 0.4671], ["O", 0.1339, 0.1323, 0.4357], ["O", 0.8903, 0.3743, 0.4442], ["O", 0.1461, 0.7585, 0.7609], ["O", 0.7226, 0.9896, 0.5173], ["Si", 0.8536, 0.4618, 0.9158], ["O", 0.1964, 0.5184, 0.8032], ["O", 0.6925, 0.0898, 0.9021], ["O", 0.8877, 0.9442, 0.893], ["O", 0.5502, 0.0517, 0.4641], ["O", 0.607, 0.7959, 0.5549], ["O", 0.2921, 0.4574, 0.9608], ["O", 0.5934, 0.0521, 0.5985], ["O", 0.2727, 0.8706, 0.556], ["Si", 0.5959, 0.5102, 0.6869], ["O", 0.5093, 0.0425, 0.7713], ["Zr", 0.1793, 0.4987, 0.5878], ["Si", 0.2603, 0.0198, 0.5626], ["Si", 0.4131, 0.033, 0.7293], ["O", 0.3954, 0.4207, 0.8889], ["O", 0.9826, 0.4238, 0.8912], ["O", 0.2699, 0.3848, 0.547], ["Si", 0.6585, 0.062, 0.7785], ["O", 0.4826, 0.7796, 0.957], ["O", 0.6703, 0.8493, 0.9089], ["O", 0.8266, 0.5979, 0.8965], ["O", 0.7021, 0.5558, 0.7242], ["O", 0.6681, 0.4158, 0.6572], ["O", 0.1921, 0.3302, 0.7503], ["O", 0.5931, 0.1911, 0.5302], ["O", 0.6431, 0.6207, 0.9878], ["Si", 0.513, 0.15, 0.5712], ["O", 0.9339, 0.2479, 0.7318], ["Zr", 0.2549, 0.9248, 0.8858], ["O", 0.83, 0.4667, 0.8104], ["O", 0.1265, 0.8208, 0.8981], ["O", 0.2143, 0.0614, 0.6093]]}, "structure_after_r2scan": {"lattice_angstrom": [[10.88, 0.0, 0.0], [0.0, 10.88, 0.0], [0.0, 0.0, 31.788]], "sites_fractional": [["Si", 0.0225, 0.0352, 0.4264], ["Si", 0.2326, 0.2345, 0.4193], ["Si", 0.9982, 0.4705, 0.4286], ["Si", 0.2735, 0.7894, 0.4304], ["Si", 0.4833, 0.9868, 0.4228], ["Si", 0.783, 0.2754, 0.4275], ["Si", 0.5102, 0.529, 0.4297], ["Si", 0.724, 0.729, 0.4318], ["Si", 0.1224, 0.3737, 0.3791], ["Si", 0.3772, 0.1255, 0.3812], ["Si", 0.1229, 0.88, 0.3875], ["Si", 0.3707, 0.6343, 0.3868], ["Si", 0.6236, 0.379, 0.3901], ["Si", 0.8758, 0.1302, 0.3836], ["Si", 0.6285, 0.8724, 0.3857], ["Si", 0.8811, 0.6257, 0.3923], ["Si", 0.9986, 0.2483, 0.339], ["Si", 0.2483, 0.9987, 0.3414], ["Si", 0.9992, 0.7494, 0.345], ["Si", 0.2521, 0.5049, 0.3421], ["Si", 0.5057, 0.2548, 0.3428], ["Si", 0.7505, 1.0, 0.3427], ["Si", 0.4999, 0.7512, 0.3421], ["Si", 0.7522, 0.5029, 0.3454], ["Si", 0.125, 0.125, 0.2995], ["Si", 0.375, 0.375, 0.2995], ["Si", 0.125, 0.625, 0.2995], ["Si", 0.375, 0.875, 0.2995], ["Si", 0.625, 0.125, 0.2995], ["Si", 0.875, 0.375, 0.2995], ["Si", 0.625, 0.625, 0.2995], ["Si", 0.875, 0.875, 0.2995], ["Si", 0.0, 0.0, 0.2567], ["Si", 0.25, 0.25, 0.2567], ["Si", 0.0, 0.5, 0.2567], ["Si", 0.25, 0.75, 0.2567], ["Si", 0.5, 0.0, 0.2567], ["Si", 0.75, 0.25, 0.2567], ["Si", 0.5, 0.5, 0.2567], ["Si", 0.75, 0.75, 0.2567], ["Si", 0.125, 0.375, 0.2139], ["Si", 0.375, 0.125, 0.2139], ["Si", 0.125, 0.875, 0.2139], ["Si", 0.375, 0.625, 0.2139], ["Si", 0.625, 0.375, 0.2139], ["Si", 0.875, 0.125, 0.2139], ["Si", 0.625, 0.875, 0.2139], ["Si", 0.875, 0.625, 0.2139], ["Si", 0.0, 0.25, 0.1711], ["Si", 0.25, 0.0, 0.1711], ["Si", 0.0, 0.75, 0.1711], ["Si", 0.25, 0.5, 0.1711], ["Si", 0.5, 0.25, 0.1711], ["Si", 0.75, 0.0, 0.1711], ["Si", 0.5, 0.75, 0.1711], ["Si", 0.75, 0.5, 0.1711], ["Si", 0.125, 0.125, 0.1283], ["Si", 0.375, 0.375, 0.1283], ["Si", 0.125, 0.625, 0.1283], ["Si", 0.375, 0.875, 0.1283], ["Si", 0.625, 0.125, 0.1283], ["Si", 0.875, 0.375, 0.1283], ["Si", 0.625, 0.625, 0.1283], ["Si", 0.875, 0.875, 0.1283], ["Si", 0.0016, 0.9964, 0.084], ["Si", 0.2497, 0.2486, 0.0842], ["Si", 0.0011, 0.495, 0.0861], ["Si", 0.2509, 0.7517, 0.0841], ["Si", 0.4961, 0.9986, 0.0854], ["Si", 0.749, 0.2544, 0.0858], ["Si", 0.4996, 0.4981, 0.0851], ["Si", 0.7506, 0.7526, 0.0866], ["Si", 0.1195, 0.3691, 0.0407], ["Si", 0.3706, 0.1184, 0.0406], ["Si", 0.1248, 0.87, 0.0379], ["Si", 0.3763, 0.6232, 0.0419], ["Si", 0.6229, 0.3742, 0.0409], ["Si", 0.8745, 0.1295, 0.0441], ["Si", 0.6215, 0.8721, 0.0436], ["Si", 0.8771, 0.6252, 0.0464], ["Si", 0.0174, 0.2196, 0.9972], ["Si", 0.2315, 0.0134, 0.9943], ["Si", 0.0165, 0.7161, 0.9997], ["Si", 0.2275, 0.5172, 0.0023], ["Si", 0.5116, 0.2288, 0.0002], ["Si", 0.7208, 0.0296, 0.0074], ["Si", 0.5287, 0.7206, 0.0006], ["Si", 0.7399, 0.5207, 0.0039], ["O", 0.1231, 0.1159, 0.9891], ["O", 0.9738, 0.2469, 0.9485], ["O", 0.7718, 0.159, 0.6662], ["O", 0.0292, 0.6553, 0.8511], ["O", 0.1645, 0.0708, 0.5239], ["O", 0.9661, 0.21, 0.5262], ["O", 0.7082, 0.3048, 0.7317], ["Si", 0.9603, 0.8468, 0.5685], ["O", 0.334, 0.8949, 0.7422], ["O", 0.0634, 0.0649, 0.6748], ["O", 0.2278, 0.2615, 0.9154], ["Zr", 0.4761, 0.8314, 0.7985], ["Si", 0.7125, 0.8442, 0.5241], ["O", 0.8925, 0.1694, 0.8607], ["O", 0.7263, 0.0606, 0.7348], ["O", 0.7411, 0.1973, 0.4692], ["Si", 0.9449, 0.0317, 0.8556], ["O", 0.8047, 0.2984, 0.5797], ["O", 0.5608, 0.6392, 0.895], ["Zr", 0.1177, 0.1526, 0.7263], ["O", 0.2207, 0.7578, 0.4775], ["Si", 0.8022, 0.8473, 0.8025], ["Si", 0.9503, 0.2883, 0.5697], ["O", 0.5559, 0.804, 0.7409], ["O", 0.9448, 0.7445, 0.9557], ["O", 0.9916, 0.7087, 0.6934], ["Zr", 0.0139, 0.5039, 0.8251], ["O", 0.6222, 0.6234, 0.4411], ["Si", 0.4497, 0.3497, 0.8476], ["Zr", 0.2799, 0.4153, 0.6903], ["O", 0.8276, 0.6556, 0.6368], ["O", 0.181, 0.2549, 0.668], ["O", 0.1209, 0.0027, 0.7645], ["O", 0.0126, 0.4203, 0.5675], ["O", 0.9084, 0.9513, 0.8142], ["O", 0.6947, 0.8574, 0.6569], ["Si", 0.3395, 0.3508, 0.9308], ["Zr", 0.6666, 0.5783, 0.8505], ["Si", 0.7912, 0.1908, 0.7152], ["Zr", 0.6428, 0.0308, 0.6554], ["Si", 0.1941, 0.7586, 0.5277], ["O", 0.8117, 0.7956, 0.7556], ["O", 0.4964, 0.2674, 0.5986], ["O", 0.5012, 0.2175, 0.8627], ["O", 0.9738, 0.0091, 0.4749], ["Si", 0.1182, 0.1486, 0.6367], ["O", 0.09, 0.0528, 0.8685], ["Si", 0.2136, 0.3695, 0.7973], ["Zr", 0.2656, 0.4581, 0.4909], ["O", 0.6679, 0.9273, 0.8052], ["Si", 0.5286, 0.7782, 0.9089], ["O", 0.5553, 0.6843, 0.8134], ["O", 0.2878, 0.46, 0.6331], ["O", 0.306, 0.132, 0.7275], ["O", 0.6395, 0.5446, 0.5779], ["O", 0.047, 0.7712, 0.5366], ["Si", 0.0162, 0.0729, 0.5189], ["Zr", 0.6735, 0.7016, 0.6036], ["Si", 0.9713, 0.6953, 0.6425], ["O", 0.3884, 0.0731, 0.5543], ["O", 0.6182, 0.1267, 0.9882], ["O", 0.9815, 0.551, 0.7555], ["O", 0.8186, 0.8002, 0.5598], ["O", 0.7312, 0.3858, 0.8943], ["O", 0.3828, 0.8882, 0.441], ["Zr", 0.6489, 0.3723, 0.5947], ["O", 0.7894, 0.9733, 0.9657], ["Si", 0.745, 0.9665, 0.9182], ["O", 0.016, 0.2138, 0.6083], ["O", 0.1242, 0.6168, 0.9866], ["O", 0.5716, 0.4239, 0.8324], ["Zr", 0.8219, 0.4366, 0.7493], ["O", 0.6918, 0.1713, 0.8048], ["Si", 0.0783, 0.644, 0.7292], ["O", 0.272, 0.9783, 0.9457], ["O", 0.7499, 0.7828, 0.4796], ["Zr", 0.6921, 0.7478, 0.7091], ["Zr", 0.9382, 0.749, 0.894], ["Si", 0.2034, 0.8817, 0.7707], ["O", 0.4585, 0.4575, 0.7039], ["O", 0.4899, 0.0234, 0.6884], ["O", 0.7962, 0.7441, 0.8384], ["O", 0.2759, 0.8724, 0.8164], ["O", 0.2878, 0.3038, 0.4595], ["O", 0.4377, 0.5047, 0.4733], ["Zr", 0.0598, 0.2486, 0.8928], ["Zr", 0.6837, 0.2307, 0.8638], ["O", 0.1853, 0.5605, 0.7096], ["O", 0.2362, 0.6228, 0.5425], ["O", 0.9858, 0.8275, 0.6179], ["O", 0.5815, 0.6424, 0.662], ["O", 0.4479, 0.2796, 0.9564], ["O", 0.1056, 0.3184, 0.8303], ["Si", 0.6495, 0.1076, 0.4938], ["O", 0.0712, 0.6059, 0.6235], ["O", 0.3508, 0.3303, 0.8101], ["O", 0.4353, 0.8486, 0.8761], ["O", 0.828, 0.4636, 0.9657], ["O", 0.9632, 0.9903, 0.5577], ["O", 0.0957, 0.5028, 0.4657], ["O", 0.1304, 0.1351, 0.4355], ["O", 0.8875, 0.3743, 0.4434], ["O", 0.1338, 0.755, 0.7585], ["O", 0.7158, 0.9913, 0.5165], ["Si", 0.8434, 0.4602, 0.9155], ["O", 0.1868, 0.5142, 0.8024], ["O", 0.6837, 0.0865, 0.9001], ["O", 0.8786, 0.9418, 0.8924], ["O", 0.5439, 0.0556, 0.4634], ["O", 0.6011, 0.7931, 0.5527], ["O", 0.2864, 0.4602, 0.9595], ["O", 0.5891, 0.0477, 0.5983], ["O", 0.2575, 0.8699, 0.5548], ["Si", 0.5862, 0.5065, 0.6853], ["O", 0.4982, 0.0386, 0.7712], ["Zr", 0.1725, 0.4949, 0.5857], ["Si", 0.2526, 0.0193, 0.5607], ["Si", 0.4036, 0.0261, 0.729], ["O", 0.3896, 0.4163, 0.8882], ["O", 0.9719, 0.4219, 0.8905], ["O", 0.2585, 0.3822, 0.5449], ["Si", 0.6468, 0.058, 0.7784], ["O", 0.4737, 0.7781, 0.9563], ["O", 0.6632, 0.847, 0.9093], ["O", 0.8179, 0.5971, 0.8967], ["O", 0.6918, 0.5511, 0.7229], ["O", 0.6552, 0.4109, 0.655], ["O", 0.1821, 0.3259, 0.7497], ["O", 0.5881, 0.191, 0.5307], ["O", 0.6371, 0.6213, 0.9867], ["Si", 0.507, 0.1441, 0.5708], ["O", 0.9263, 0.2384, 0.7317], ["Zr", 0.2447, 0.9224, 0.8865], ["O", 0.8201, 0.4643, 0.8095], ["O", 0.1182, 0.8163, 0.8977], ["O", 0.2081, 0.0656, 0.6072]]}, "definitions": "The barrier for holes is the channel's valence edge less the insulator's, and that for electrons is the insulator's conduction edge less the channel's. By our own rule, the glass's valence edge passes over one filled level for every 20 anions, which in oxides usually puts it 0.2 to 0.7 eV under the highest, and with nitrogen can put it further. Its conduction edge passes over up to as many empty levels that are spread over fewer than ten atoms.", "run_times": ["r²SCAN and HSE06 on the channel's crystal in our DFT code (8 atoms): 26 s on 16 vCPUs (Intel Xeon).", "melt, quench and vibrations of the glass with PET-MAD, 6 runs (105 atoms): 914 to 1,838 s each on 4 vCPUs (AMD EPYC, Intel Xeon).", "r²SCAN relaxation of the glass in our DFT code, 6 runs (105 atoms): 167 to 313 s each on 16 vCPUs (AMD EPYC).", "levels of the glass in our DFT code, once with HSE06 and twice with dielectric-dependent PBE0, 6 runs (105 atoms): 193 to 270 s each on 16 vCPUs (AMD EPYC).", "melt and quench of the insulator on the channel with PET-MAD, 10 runs (224 atoms): 1,053 to 1,274 s each on 16 vCPUs (AMD EPYC).", "r²SCAN relaxation of the stack in our DFT code, 10 runs (224 atoms): 107 to 397 s each on 16 vCPUs (AMD EPYC, Intel Xeon)."]}